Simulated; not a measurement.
{"formula": "LaScPd2Sn2", "space_group": "P-3m1", "property": "relaxed structure and formation energy", "method": {"name": "r²SCAN", "program": "dft", "known_error": "On alloys and other crystals with few anions or none in our tests, it missed measured formation enthalpies by 0.05 eV per atom and volumes by 1.5% on average. Its competing phases and elements may have used any of our builds. Put on one zero, their energies agreed within 0.13 meV per atom in nine of ten, but about one magnetic run in fifty ended in another state."}, "notes": ["A learned potential took the relaxation's first steps, and DFT finished it. No distortion of lower symmetry was looked for, except any that an order of spins or orbitals brings, so the crystal may be unstable against one.", "The values with spin–orbit coupling rest on a further run, with no atom moved. All the others leave it out.", "The hull is built from a list of measured and predicted phases of these elements, in the same method. Most of those were relaxed by a learned potential and then loosely by DFT, which in a few left the potential's cell as it was.", "In our tests the cohesive energies of 22 transition metals missed by 0.4 eV per atom on average, and a compound carries its elements' errors in proportion.", "The states at the Fermi level are averaged over about 0.1 eV.", "Our list of phases has no other structure of this formula, so none was compared.", "r²SCAN puts grey tin, the reference for Sn, about 0.1 eV per atom too far below white tin, the metal (against the real difference in Mehl et al., arXiv:2010.07168). So a metal's formation energy can be about 0.1 eV too high for each Sn atom, as our fit to measured intermetallics also finds, with a wide scatter. That changes its energy above the hull only where elemental Sn is a competing phase."], "values": {"formation_energy_eV_per_atom": -0.96, "energy_above_hull_meV_per_atom": 0, "cohesive_energy_eV_per_atom": 4.74, "band_gap_eV": 0.0, "states_at_fermi_level_per_eV_per_atom": 0.35, "unenhanced_sommerfeld_coefficient_mJ_per_K2_per_mol_of_atoms": 0.83, "density_g_per_cm3": 7.75, "volume_Å3_per_atom": 22.65, "magnetic_order": "none", "formation_energy_with_spin_orbit_eV_per_atom": -0.959, "band_gap_with_spin_orbit_eV": 0.0, "states_at_fermi_level_with_spin_orbit_per_eV_per_atom": 0.35, "dimensions_of_bonding": 3, "is_polar": false, "nearest_neighbours_Å": {"Pd–Sn": 2.68, "Sc–Pd": 2.96, "La–Sn": 3.38}, "neighbours": {"La": "6 Sn at 3.38 Å, 6 Pd at 3.58 Å and 2 Sc at 3.68 Å", "Sc": "6 Pd at 2.96 Å, 6 Sn at 3.11 Å and 2 La at 3.68 Å", "Pd": "4 Sn (3 at 2.68 and 1 at 2.89 Å), 3 Sc at 2.96 Å and 3 La at 3.58 Å", "Sn": "4 Pd (3 at 2.68 and 1 at 2.89 Å), 3 Sc at 3.11 Å and 3 La at 3.38 Å"}, "shortest_distances_of_other_pairs_Å": {"Pd–Pd": 3.7}, "lowest_mixture_of_other_formulas": [{"formula": "LaPdSn", "space_group": "P-62m", "share_of_atoms": 0.5, "formation_energy_eV_per_atom": -0.985, "structure_is_from": "the Materials Project"}, {"formula": "ScPdSn", "space_group": "P-62c", "share_of_atoms": 0.5, "formation_energy_eV_per_atom": -0.879, "structure_is_from": "the Materials Project"}], "energy_above_that_mixture_meV_per_atom": -28}, "structure": {"cell": {"a": 4.616, "c": 7.366}, "sites": [["La", "1a", 0, 0, 0], ["Sc", "1b", 0, 0, 0.5], ["Pd", "2d", "1/3", "2/3", 0.3253], ["Sn", "2d", "1/3", "2/3", 0.7174]], "relaxed_in": "r²SCAN", "before_relaxation": {"source": "a guess, made by putting other elements into a known structure and scaling its cell", "space_group": "P-3m1", "cell": {"a": 4.599, "c": 7.48}, "sites": [["La", "1a", 0, 0, 0], ["Sc", "1b", 0, 0, 0.5], ["Pd", "2d", "1/3", "2/3", 0.309], ["Sn", "2d", "1/3", "2/3", 0.7112]]}}, "notes_on_the_results": {"notes": ["The formation energy is relative to double hcp La, hcp Sc (ferromagnetic in r²SCAN, unlike the real metal; the moments lower that metal by about 40 meV per Sc atom), fcc Pd (ferromagnetic in r²SCAN, unlike the real metal; the moments lower that metal by about 10 meV per Pd atom) and grey Sn.", "No lower state came from starting with parallel or opposed spins."]}, "run_times": {"relaxation_and_ground_state": ["The learned potential PET-MAD, first guess at the structure, which DFT may not use (6 atoms): 14 s on 4 vCPUs (AMD EPYC).", "r²SCAN single point, 7 runs: from 9 s (6 atoms, 100 k-points, spin-polarised) to 20 s (12 atoms, 144 k-points, spin-polarised, light settings) on 4 vCPUs (AMD EPYC), summing to 88 s.", "r²SCAN single point, 2 runs (12 atoms, 144 k-points, spin-polarised, light settings): 14 to 15 s each on 16 vCPUs (AMD EPYC).", "r²SCAN relaxation (6 atoms, 320 k-points, 5 steps): 15 s on 4 vCPUs (AMD EPYC).", "r²SCAN single point with band energies (6 atoms, 450 k-points, bands at 207 k-points): 24 s on 4 vCPUs (AMD EPYC).", "r²SCAN single point with density of states (6 atoms, 196 k-points, 1,568-point k-mesh for the density of states): 12 s on 4 vCPUs (AMD EPYC).", "r²SCAN+SOC single point with density of states (6 atoms, 196 k-points, 1,568-point k-mesh for the density of states): 19 s on 16 vCPUs (AMD EPYC).", "Together these used 23 vCPU-minutes."]}}